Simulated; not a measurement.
{"formula": "FeRuAlSi", "space_group": "F-43m", "property": "magnetic ground state among collinear orders", "method": {"name": "r²SCAN", "program": "dft", "known_error": "On metals of V to Ni other than oxides and halides in our tests, it told rightly whether a magnet has a net moment or is an antiferromagnet in 82 of 96, made strong magnets' net moments 14% too large on average, and gave moments to 13 of 22 that have no magnetic order. Its competing phases and elements may have used any of our builds. Put on one zero, their energies agreed within 0.13 meV per atom in nine of ten, but about one magnetic run in fifty ended in another state."}, "notes": ["The moments are spins alone, and a site's is that within a sphere whose radius is about 0.4 of its atom's shortest bond.", "r²SCAN puts the magnetic metals Cr, Fe and Co too low in energy beside many of their compounds, so one that has been made can seem unstable, most of all where that element is among its competing phases.", "Plain r²SCAN's moments in the antiferromagnetic metals that we tested were about right where the measured ones are large, but 1 to 2 μB too high where those are about 2 μB or less. Plain r²SCAN also gives moments, small or large, to many metals that have no magnetic order."], "caution": "Some of these results are doubtful; see the notes after them.", "structure": {"cell": {"a": 5.736}, "sites": [["Fe", "4a", 0, 0, 0], ["Ru", "4b", 0.5, 0.5, 0.5], ["Al", "4c", 0.25, 0.25, 0.25], ["Si", "4d", 0.75, 0.75, 0.75]], "relaxed_in": "r²SCAN", "starting_structure": "a calculated one from the Alexandria database"}, "values": {"magnetic_order": "antiferromagnetic", "kind_of_order_is_decided_in_this_method": false, "net_moment_μB_per_formula_unit": 0.0, "site_moments_μB": {"Fe": [0.53, -0.53]}, "list_of_orders": [{"order": "parallel spins (0.4 μB on Fe)", "energy_meV_per_magnetic_atom": -4.6}, {"order": "no moments", "energy_meV_per_magnetic_atom": 0}]}, "ground_state": {"method": "r²SCAN", "program": "dft", "energy_above_hull_meV_per_atom": 99}, "notes_on_the_results": {"notes": ["By their coarse meshes of k-points, the list's energies can be several meV off.", "The magnetic order is undecided, since the lowest states are too close to rank with confidence. The values are for one of them. Spins are opposed in half of the Fe–Fe pairs at 4.06 Å and in all at 5.74 Å. The spins form alternating (111) layers, 3.3 Å apart. DFT often gives a metal weak moments that the real one lacks, so this one's may not be real.", "This is the lowest state found from five collinear starts. The list's distances and energies, per Fe, are from rougher runs with fewer k-points, on the structure relaxed from parallel spins. With the full k-points, and relaxed only where that promised a gain, this state lies 0.6 meV per Fe below parallel spins."]}}